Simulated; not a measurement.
{"material": "amorphous HfSiO₄", "defect": "Ge in place of Hf", "method": "These results are calculated by density functional theory, in the hybrid HSE06 unless a key names another functional. The film is modelled by 6 periodic cells, with no surface, which were chosen from 8 for a low energy, a wide gap and few dangling bonds. First the learned potential PET-MAD-S 1.6 quenched them from the melt at about 70 K/ps, with springs to keep hot anions from pairing. r²SCAN then aged each by keeping whichever of over 100 local disturbances lowered it, and r²SCAN+rVV10 relaxed it to zero stress. Plain r²SCAN then relaxed its atoms once more. Each site is a random Hf atom of a cell. The film only relaxes about the defect, and isn't melted or annealed with it, so an impurity that was there during growth may be bonded otherwise. Our plane-wave PAW DFT code relaxed each charge at fixed volume and spin, first in r²SCAN (500 eV) from distorted starts and from the neighbouring charges' structures, and then in HSE06 (450 eV) from the best of those, at Γ. Spin–orbit coupling and zero-point motion are left out. Charged cells have Kumagai and Oba's correction, and vertical levels that of Gake et al., both in our own code, with the film's dielectric constants from perturbation theory in r²SCAN, at Γ in one to three of its cells.", "known_error": "In our tests, mostly on vacancies, H and main-group guests in oxides and nitrides, a site's thermodynamic level in HSE06 moved by 0.05 eV in VASP at the same structures (root mean square), by 0.2 in a cell four times as large, and by 0.2 with 60% more starts, which moved a mean of six sites by 0.1. Most hardly moved, and a few by 1 eV or more. Those starts moved HSE06's vertical levels by 0.4 eV, and formation energies in both HSE06 and r²SCAN by 0.2, apart from two sites in Si₃N₄. Where we compared them, HSE06's gaps of such cells lay from about 1.5 eV under measured ones (SiO₂ and AlN) to about 1 over (Nb₂O₅), so whether a level near an edge is in a real film's gap isn't settled.", "check_against_measurements": "In HSE06, eleven vertical levels in amorphous oxides were 0.9 eV from measured absorption, photoemission and detrapping energies (root mean square), which misses our bar of 0.6, though an absorption also has the attraction that these leave out. The error in a change was 1.2 eV, against 2.1 for predicting none. HSE06's thermodynamic levels in two silicate glasses failed against redox potentials in melts: under 80% of pairs were in order, and changes were worse than predicting none. A melt compensates each charge and these cells don't, and the errors follow the defect's charge, by about 1 eV for each unit.", "definitions": "A level is the Fermi level at which two relaxed charges are equal in energy, whatever barrier lies between them. A vertical level keeps the atoms of its first charge, and has no attraction between electron and hole. Each method's edges are its own highest filled and lowest empty levels of the same cell with nothing added. They can be tail states, and they and the film's own traps can lie on the miscoordinated atoms that a fast quench leaves. U is the level at which a charge gains an electron less that at which it loses one. It is given only at sites where every carrier is on or beside the defect, and the spin on the Ge changes in both steps with no bond between anions made or broken, so its mean needn't be the difference of the mean levels. A carrier counts as spread if under about half of it lies in a sphere of 15 atoms' volume. So small a cell can't hold a shallow, hydrogen-like state. A state with no unpaired electron is spin-restricted. Each method has its own state of each charge, which is the lowest that it found, except that one with a spread carrier has to be 0.7 eV lower to count, and one with a carrier trapped elsewhere 0.5 eV. Charges that weren't tried can be lower, as the film itself can trap further carriers. A bond is any contact within 0.45 Å of the covalent radii's sum that no third atom bridges at over 80°. Formation energies have the Fermi level at the method's own valence edge, and exchange atoms with Ge and hcp Hf. They leave out what the glass itself gained, where undoing the defect shows a gain. If the Ge held all the change, its formal valence would be the charge plus 4. An atom's spin or share is that in its Voronoi cell.", "charges_tried": ["+1", "0", "−1", "−2"], "site": "1 of 6", "place_angstrom": [1.31, 0.48, 5.88], "bonds_of_the_Hf_that_was_there_in_r2scan": "O at 2.12, O at 2.15, O at 2.15, O at 2.17, O at 2.19, O at 2.21, O at 2.29, O at 2.53 Å", "the_host_cells_atoms_by_number_of_bonds_in_r2scan": {"Hf": {"5": 2, "6": 12, "7": 2, "8": 2}, "O": {"2": 36, "3": 31, "4": 5}, "Si": {"4": 17, "5": 1}}, "structure_before_relaxing_made_from_the_r2scan_host": {"lattice_angstrom": [[11.572, 0.355, 0.356], [0.357, 11.033, -0.283], [0.352, -0.285, 11.253]], "positions_angstrom": {"Hf1": [3.25, 3.2, 6.67], "Hf2": [8.77, 5.44, 6.01], "Hf3": [0.59, 6.2, 6.61], "Hf4": [2.67, 8.62, 6.15], "Hf5": [2.84, 6.57, 9.41], "Hf6": [0.67, 9.71, -0.12], "Hf7": [3.5, 2.41, 3.36], "Hf8": [0.32, 1.63, 1.77], "Hf9": [6.57, 3.13, 6.55], "Hf10": [3.47, 0.75, 0.31], "Hf11": [0.49, 3.52, 4.79], "Hf12": [5.27, 6.72, 6.67], "Hf13": [10.59, 7.65, 10.1], "Hf14": [1.68, 0.74, 9.2], "Hf15": [11.48, 4.37, 10.07], "Hf16": [6.05, 4.79, 9.26], "Hf17": [9.54, 1.51, 6.75], "O18": [0.95, 11.45, 3.17], "O19": [2.25, 2.2, 5.0], "O20": [1.36, 9.3, 1.7], "O21": [9.23, 7.22, 6.86], "O22": [10.44, 0.63, 1.52], "O23": [2.72, 4.37, 1.02], "O24": [3.57, 7.61, -0.39], "O25": [12.03, 2.6, 9.55], "O26": [6.79, 7.86, 6.3], "O27": [2.51, 6.87, 7.48], "O28": [1.27, 7.74, 10.05], "O29": [8.77, 8.81, 4.76], "O30": [7.35, 1.3, 6.93], "O31": [4.82, 6.25, 8.56], "O32": [0.79, 5.78, 1.98], "O33": [4.19, 7.6, 5.08], "O34": [7.98, 6.93, 1.69], "O35": [8.7, 7.55, 10.51], "O36": [-0.24, 2.93, 3.08], "O37": [8.14, 6.01, 4.29], "O38": [10.87, 5.4, 5.78], "O39": [4.35, 8.7, 7.47], "O40": [11.38, 2.32, 6.17], "O41": [5.96, 10.83, 7.88], "O42": [2.33, 1.64, 7.45], "O43": [4.88, 3.63, 7.69], "O44": [1.59, -0.82, 7.57], "O45": [10.54, 9.04, 8.75], "O46": [7.94, 2.31, 10.97], "O47": [0.63, 8.27, 6.69], "O48": [7.37, 4.51, 2.29], "O49": [1.61, 0.21, 11.35], "O50": [9.88, 5.38, 2.55], "O51": [4.13, 5.16, 5.46], "O52": [1.75, 9.58, 4.54], "O53": [8.53, -0.8, 2.84], "O54": [9.13, 0.39, 5.13], "O55": [3.86, 10.68, 9.33], "O56": [8.26, 9.83, 7.06], "O57": [7.31, 3.33, 8.68], "O58": [2.26, 4.65, 9.83], "O59": [8.8, 3.46, 6.42], "O60": [4.78, 4.02, 10.45], "O61": [3.35, 6.24, 2.9], "O62": [3.01, 2.12, 10.37], "O63": [1.59, 4.37, 6.51], "O64": [11.44, 6.11, 8.83], "O65": [4.05, 9.95, 0.64], "O66": [9.31, 1.62, 8.73], "O67": [11.15, 5.99, 11.46], "O68": [11.04, 9.53, 3.81], "O69": [12.18, 10.65, 9.55], "O70": [4.76, 1.98, 5.74], "O71": [7.08, 1.96, 2.25], "O72": [11.33, 11.1, 6.94], "O73": [7.05, 5.64, 10.69], "O74": [2.15, 4.15, 3.54], "O75": [9.59, 4.01, 9.84], "O76": [5.38, 1.24, 0.36], "O77": [3.33, -0.32, 5.83], "O78": [6.33, 10.63, 5.29], "O79": [10.3, 9.41, 0.4], "O80": [6.86, 3.3, 4.59], "O81": [6.02, 8.14, 0.68], "O82": [4.99, 3.48, 2.77], "O83": [5.7, 8.91, 9.7], "O84": [4.37, 0.65, 3.6], "O85": [2.46, 1.77, 1.84], "O86": [7.9, 0.17, 0.53], "O87": [1.85, 6.72, 5.0], "O88": [11.48, 3.96, 0.87], "O89": [6.81, 5.27, 6.91], "Si90": [6.59, 3.31, 3.01], "Si91": [7.07, 10.86, 6.71], "Si92": [3.26, 3.67, 10.72], "Si93": [2.26, 5.2, 2.3], "Si94": [9.12, -0.37, 1.41], "Si95": [0.91, 9.81, 3.16], "Si96": [11.12, 5.43, 1.56], "Si97": [4.96, 9.76, 8.54], "Si98": [8.31, 8.41, 6.26], "Si99": [9.52, 10.05, 4.04], "Si100": [4.74, 8.7, -0.11], "Si101": [7.26, 7.19, 0.26], "Si102": [11.75, 9.94, 8.05], "Si103": [6.94, 1.49, 0.7], "Si104": [8.58, 2.77, 9.56], "Si105": [3.35, 6.29, 4.53], "Si106": [4.61, 0.39, 5.17], "Si107": [8.31, 5.74, 2.7], "Ge108": [1.31, 0.48, 5.88]}}, "gap_in_hse06_ev": 5.88, "gap_in_r2scan_ev": 4.72, "levels": [{"charges": "+1/0", "above_valence_edge_in_hse06_ev": 0.67, "below_conduction_edge_in_hse06_ev": 5.21, "above_valence_edge_in_r2scan_ev": 0.08, "notes_on_hse06": ["Here a carrier lies mainly on the film's atoms beyond the defect's first neighbours at charge +1, in a trap that the film has anyway or that the defect made."]}, {"charges": "0/−1", "above_valence_edge_in_hse06_ev": 4.28, "below_conduction_edge_in_hse06_ev": 1.6, "above_valence_edge_in_r2scan_ev": 3.34}, {"charges": "−1/−2", "above_valence_edge_in_hse06_ev": 3.4, "below_conduction_edge_in_hse06_ev": 2.48, "above_valence_edge_in_r2scan_ev": 2.6}, {"charges": "0/−2", "above_valence_edge_in_hse06_ev": 3.84, "below_conduction_edge_in_hse06_ev": 2.04, "above_valence_edge_in_r2scan_ev": 2.97}], "vertical_levels": [{"from_charge": "−1", "to_charge": "0", "above_valence_edge_in_hse06_ev": 2.08, "below_conduction_edge_in_hse06_ev": 3.8}, {"from_charge": "−1", "to_charge": "−2", "above_valence_edge_in_hse06_ev": 5.28, "below_conduction_edge_in_hse06_ev": 0.6}, {"from_charge": "−2", "to_charge": "−1", "above_valence_edge_in_hse06_ev": 1.51, "below_conduction_edge_in_hse06_ev": 4.37}], "u_by_charge_in_hse06_ev": {"−1": -0.88}, "states_in_hse06": [{"charge": "+1", "unpaired_electrons": 1, "carriers": "some trapped elsewhere in the film", "lowest_of_the_charges_tried_at_fermi_levels": "below 0.67 eV", "formation_energy_in_r2scan_ev": 6.43, "correction_included_in_hse06_ev": 0.05, "bonds_of_the_added_Ge": "O at 1.77, O at 1.80, O at 1.84, O at 1.87, O at 1.88 Å", "atoms_with_most_spin": [{"atom": "O66", "spin": 0.85, "from_the_added_atom_angstrom": 4.8, "bonds": "Si at 1.68, Hf at 2.31 Å"}], "unpaired_electrons_tried_in_either_method": [1], "starts": {"HSE06": 3, "r²SCAN": 13}, "largest_force_ev_per_angstrom": 0.039, "relaxed_positions_of_atoms_that_moved_over_0.15_angstrom": {"Hf1": [3.44, 3.51, 6.56], "Hf3": [0.72, 6.17, 6.71], "Hf4": [2.63, 8.94, 5.92], "Hf5": [2.9, 6.44, 9.54], "Hf6": [0.64, 9.62, -0.25], "Hf7": [3.5, 2.5, 3.16], "Hf9": [6.73, 3.13, 6.65], "Hf13": [10.52, 7.47, 10.17], "Hf16": [6.02, 4.97, 9.19], "Hf17": [9.7, 1.44, 6.63], "O18": [0.97, 11.36, 2.83], "O19": [2.44, 2.29, 4.96], "O20": [1.27, 9.13, 1.53], "O22": [10.39, 0.63, 1.3], "O23": [2.88, 4.32, 1.08], "O24": [3.53, 7.77, -0.39], "O25": [11.85, 2.51, 9.44], "O26": [6.8, 7.86, 6.1], "O27": [2.52, 6.48, 7.63], "O28": [1.22, 7.57, 10.04], "O30": [7.55, 1.26, 7.06], "O31": [5.01, 6.55, 8.54], "O35": [8.63, 7.35, 10.53], "O39": [4.27, 8.83, 7.36], "O40": [11.73, 2.07, 6.2], "O42": [2.53, 1.94, 7.54], "O43": [4.98, 3.83, 7.68], "O44": [1.47, -0.35, 7.22], "O45": [10.44, 8.77, 8.74], "O46": [7.9, 2.28, 11.13], "O47": [0.85, 8.36, 6.83], "O48": [7.53, 4.39, 2.36], "O49": [1.57, 0.18, 11.19], "O52": [2.08, 9.41, 4.14], "O54": [9.25, 0.5, 4.99], "O57": [7.19, 3.3, 8.83], "O58": [1.88, 4.64, 10.07], "O59": [8.93, 3.42, 6.53], "O60": [4.28, 4.65, 10.11], "O64": [11.31, 5.97, 8.82], "O66": [9.31, 1.72, 8.89], "O67": [11.01, 5.89, 11.48], "O68": [11.16, 9.55, 3.89], "O69": [12.26, 10.48, 9.36], "O70": [4.92, 2.08, 5.9], "O71": [7.02, 1.88, 2.37], "O72": [10.79, 10.86, 7.14], "O73": [6.9, 5.51, 10.84], "O75": [9.48, 4.04, 9.95], "O76": [5.3, 1.35, 0.42], "O77": [3.35, -0.07, 5.76], "O82": [5.07, 3.58, 2.89], "O84": [4.49, 0.88, 3.62], "Si92": [3.1, 3.75, 10.73], "Si95": [1.01, 9.75, 2.99], "Si102": [11.49, 9.78, 8.07], "Si103": [6.86, 1.45, 0.82], "Si104": [8.44, 2.87, 9.76], "Si106": [4.73, 0.6, 5.17], "Ge108": [1.87, 1.01, 6.15]}}, {"charge": "0", "unpaired_electrons": 0, "lowest_of_the_charges_tried_at_fermi_levels": "above 0.67 eV and below 3.84 eV", "formation_energy_in_r2scan_ev": 6.51, "bonds_of_the_added_Ge": "O at 1.77, O at 1.80, O at 1.84, O at 1.86, O at 1.88 Å", "unpaired_electrons_tried_in_either_method": [0], "starts": {"HSE06": 2, "r²SCAN": 13}, "largest_force_ev_per_angstrom": 0.011, "relaxed_positions_of_atoms_that_moved_over_0.15_angstrom": {"Hf1": [3.45, 3.49, 6.56], "Hf3": [0.77, 6.13, 6.74], "Hf4": [2.66, 8.93, 5.92], "Hf5": [2.95, 6.41, 9.56], "Hf6": [0.66, 9.61, -0.25], "Hf7": [3.48, 2.52, 3.16], "Hf9": [6.74, 3.14, 6.59], "Hf13": [10.54, 7.47, 10.17], "Hf17": [9.67, 1.4, 6.77], "O18": [0.99, 11.34, 2.83], "O19": [2.41, 2.28, 4.96], "O20": [1.27, 9.11, 1.53], "O22": [10.4, 0.62, 1.3], "O23": [2.87, 4.32, 1.1], "O26": [6.78, 7.89, 6.13], "O27": [2.59, 6.36, 7.65], "O28": [1.27, 7.57, 10.04], "O31": [5.06, 6.52, 8.56], "O35": [8.65, 7.35, 10.51], "O39": [4.25, 8.81, 7.39], "O40": [11.73, 2.06, 6.25], "O42": [2.57, 1.92, 7.54], "O43": [5.0, 3.84, 7.66], "O44": [1.51, -0.36, 7.24], "O45": [10.48, 8.76, 8.74], "O47": [0.94, 8.31, 6.9], "O48": [7.5, 4.43, 2.32], "O52": [2.06, 9.37, 4.14], "O58": [1.91, 4.65, 10.1], "O60": [4.31, 4.62, 10.13], "O64": [11.33, 5.98, 8.83], "O67": [11.02, 5.9, 11.5], "O69": [12.26, 10.49, 9.37], "O70": [4.89, 2.08, 5.85], "O72": [10.87, 10.75, 7.03], "O73": [6.9, 5.52, 10.86], "O77": [3.33, -0.08, 5.72], "O84": [4.47, 0.87, 3.58], "Si92": [3.11, 3.74, 10.75], "Si95": [1.0, 9.73, 3.0], "Si102": [11.53, 9.76, 8.06], "Si106": [4.7, 0.59, 5.13], "Ge108": [1.85, 1.0, 6.16]}}, {"charge": "−1", "unpaired_electrons": 1, "carriers": "on or beside the defect", "formation_energy_in_r2scan_ev": 9.86, "correction_included_in_hse06_ev": 0.35, "bonds_of_the_added_Ge": "O at 1.85, O at 1.86, O at 1.89, O at 2.01 Å", "atoms_with_most_spin": [{"atom": "Ge108", "spin": 0.49}, {"atom": "O44", "spin": 0.11, "from_the_added_atom_angstrom": 1.9, "bonds": "Ge at 1.86, Hf at 2.09, Hf at 2.14 Å"}, {"atom": "O40", "spin": 0.1, "from_the_added_atom_angstrom": 2.4, "bonds": "Hf at 1.94, Hf at 2.03 Å"}], "other_minima": [{"uncorrected_energy_over_this_in_hse06_ev": 0.24, "unpaired_electrons": 1}], "unpaired_electrons_tried_in_either_method": [1], "starts": {"HSE06": 2, "r²SCAN": 22}, "largest_force_ev_per_angstrom": 0.025, "relaxed_positions_of_atoms_that_moved_over_0.15_angstrom": {"Hf1": [3.36, 3.34, 6.6], "Hf4": [2.57, 8.7, 6.06], "Hf5": [2.93, 6.45, 9.46], "Hf6": [0.69, 9.58, -0.19], "Hf7": [3.46, 2.5, 3.2], "Hf13": [10.53, 7.48, 10.19], "O18": [1.08, 11.33, 2.84], "O19": [2.41, 2.31, 4.97], "O20": [1.32, 9.09, 1.6], "O22": [10.44, 0.6, 1.35], "O24": [3.48, 7.85, -0.46], "O26": [6.8, 7.86, 6.11], "O27": [2.51, 6.71, 7.56], "O28": [1.22, 7.56, 10.06], "O31": [4.96, 6.5, 8.53], "O34": [7.84, 6.86, 1.77], "O35": [8.63, 7.37, 10.57], "O42": [2.48, 1.75, 7.48], "O44": [1.63, -0.6, 7.37], "O45": [10.35, 8.83, 8.82], "O49": [1.63, 0.13, 11.21], "O52": [2.02, 9.33, 4.29], "O57": [7.19, 3.3, 8.79], "O58": [1.9, 4.65, 9.97], "O60": [4.29, 4.68, 10.13], "O62": [3.09, 2.23, 10.31], "O64": [11.3, 6.0, 8.83], "O67": [11.0, 5.87, 11.49], "O69": [12.22, 10.44, 9.42], "O70": [4.89, 2.02, 5.86], "O72": [10.91, 10.84, 7.09], "O73": [6.9, 5.52, 10.81], "O77": [3.47, -0.23, 5.76], "O84": [4.47, 0.85, 3.58], "O85": [2.46, 1.8, 1.69], "Si92": [3.08, 3.77, 10.7], "Si95": [1.04, 9.72, 3.07], "Si101": [7.16, 7.09, 0.31], "Si102": [11.44, 9.76, 8.1], "Si106": [4.75, 0.53, 5.12], "Ge108": [1.88, 0.68, 6.04]}}, {"charge": "−2", "unpaired_electrons": 0, "carriers": "on or beside the defect", "lowest_of_the_charges_tried_at_fermi_levels": "above 3.84 eV", "formation_energy_in_r2scan_ev": 12.46, "correction_included_in_hse06_ev": 1.06, "bonds_of_the_added_Ge": "O at 1.90, O at 1.96, O at 2.04, Hf at 2.99 Å", "other_minima": [{"uncorrected_energy_over_this_in_hse06_ev": 0.09, "unpaired_electrons": 0}], "unpaired_electrons_tried_in_either_method": [0, 2], "starts": {"HSE06": 2, "r²SCAN": 29}, "largest_force_ev_per_angstrom": 0.018, "relaxed_positions_of_atoms_that_moved_over_0.15_angstrom": {"Hf3": [0.46, 6.51, 6.73], "Hf4": [2.78, 9.12, 5.84], "Hf11": [0.62, 3.77, 4.9], "Hf13": [10.69, 7.49, 10.15], "O18": [1.1, 11.31, 2.88], "O20": [1.22, 9.09, 1.51], "O26": [6.74, 7.83, 6.05], "O27": [2.24, 6.83, 7.6], "O33": [3.86, 7.47, 5.2], "O36": [-0.09, 2.89, 3.19], "O38": [10.78, 5.41, 5.92], "O40": [11.43, 2.45, 6.25], "O44": [1.64, -1.02, 7.82], "O45": [11.08, 8.5, 8.47], "O47": [0.78, 8.47, 6.18], "O50": [9.82, 5.22, 2.47], "O52": [2.27, 9.17, 3.94], "O53": [8.7, -0.8, 2.9], "O63": [1.58, 4.21, 6.73], "O64": [11.34, 5.97, 8.87], "O68": [11.22, 9.58, 3.94], "O69": [12.01, 10.6, 9.53], "O72": [11.13, 11.02, 7.13], "O75": [9.59, 4.01, 9.99], "O77": [3.63, -0.37, 5.87], "O78": [6.54, 10.7, 5.21], "O79": [10.19, 9.43, 0.31], "O86": [7.81, 0.18, 0.66], "O87": [1.55, 6.07, 4.97], "Si95": [1.09, 9.68, 3.0], "Si99": [9.7, 10.09, 4.11], "Si102": [11.92, 9.86, 7.92], "Si105": [3.13, 6.11, 4.63], "Si106": [4.8, 0.43, 5.15], "Ge108": [1.28, 0.84, 5.88]}}]}